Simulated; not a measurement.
{"formula": "Ga4AsP3", "space_group": "P-43m", "property": "Raman spectrum", "method": {"name": "harmonic modes at Γ, from force constants, Born charges and Raman tensors by perturbation theory in r²SCAN, with Placzek's formula for a powder's areas at 532 nm and 300 K, off resonance", "program": "The DFT code, with our own scripts for the modes, their symmetries and their areas", "known_error": "In our tests on 40 insulators, half of 110 measured Raman lines were met within 1.4%, and nine in ten within 7%; the line of largest area was the one that is measured strongest in 8 of 10 crystals (whose spectra we took from memory), and no efficiency was set against a measured one."}, "notes": ["Strongest means of largest area. Widths aren't calculated, and a narrow line may stand taller.", "The remaining notes are on the crystal's structure and ground state.", "The gap in r²SCAN is typically 20 to 30% too narrow, by our tests."], "caution": "Some of these results are doubtful; see the notes after them.", "values": {"lines_allowed_by_symmetry": 6, "strongest_line_cm-1": 353, "strongest_line_percent_of_area": 52, "strongest_line_efficiency_1e-9_per_cm_per_sr": 600, "total_efficiency_1e-9_per_cm_per_sr": 1200, "lines": [{"frequency_cm-1": 97, "symmetry": "T2", "area_percent_of_strongest": 1, "kinetic_energy_and_motion": "Ga 69%, As 21%"}, {"frequency_cm-1": 246, "symmetry": "E", "area_percent_of_strongest": "<1", "kinetic_energy_and_motion": "Ga 100%"}, {"frequency_cm-1": 251, "symmetry": "A1", "area_percent_of_strongest": 29, "kinetic_energy_and_motion": "Ga 100%; stretches Ga–As"}, {"frequency_cm-1": 262, "symmetry": "T2", "area_percent_of_strongest": 48, "kinetic_energy_and_motion": "As 62%, Ga 36%; stretches Ga–As"}, {"frequency_cm-1": 353, "symmetry": "T2", "area_percent_of_strongest": 100, "kinetic_energy_and_motion": "P 73%, Ga 27%; stretches Ga–P"}, {"frequency_cm-1": 358, "symmetry": "T2", "area_percent_of_strongest": 14, "kinetic_energy_and_motion": "P 94%; stretches Ga–P"}], "optical_modes_by_where_symmetry_allows_them": {"Raman": "A1 + E", "Raman and infrared": "4T2", "neither Raman nor infrared": "2T1"}, "mean_electronic_permittivity": 9.82}, "structure": {"cell": {"a": 5.505}, "sites": [["Ga", "4e", 0.2542, 0.2542, 0.2542], ["As", "1a", 0, 0, 0], ["P", "3c", 0, 0.5, 0.5]], "relaxed_in": "r²SCAN", "starting_structure": "an ordered model of a disordered alloy, made by putting other elements into a structure from the Materials Project or the Crystallography Open Database and relaxing it with the learned potential PET-OMat"}, "ground_state": {"method": "r²SCAN", "program": "dft", "energy_above_hull_meV_per_atom": 6, "magnetic_order": "none"}, "notes_on_the_results": {"notes": ["With a least direct gap of only 1.57 eV in r²SCAN, the Raman strengths are rough, and in our test a gap of 1.2 eV gave ZnO the wrong strongest line. They grow fast as a gap narrows, so any error in the gap shows in them, and a laser of 2.33 eV that is near the real gap, or above it, gives other strengths, by resonance.", "Polar modes are given at their transverse frequencies, with only the Raman area that is scattered within about 15 cm⁻¹ of those. Their longitudinal and oblique waves scatter at other frequencies, up to 384 cm⁻¹, and are left out of the lines, the total and the shares.", "A separate calculation of its harmonic spectrum, by frozen waves, found no imaginary mode at its own wavevectors."]}, "run_times": {"this_property": ["r²SCAN DFPT Γ-point phonons, permittivity and Born charges with their ground state (8 atoms, 5×5×5 k-mesh, 7×7×7 k-mesh for the density and further k-points of its own for the field's response): 32 s on 16 vCPUs (AMD EPYC).", "r²SCAN DFPT Raman tensors and χ⁽²⁾ with their ground state (8 atoms, 4×4×4 k-mesh, 7×7×7 k-mesh for the density and further k-points of its own for the field's response): 61 s on 16 vCPUs (AMD EPYC).", "Together these used 25 vCPU-minutes."]}}